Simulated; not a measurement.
{"formula": "NiAs", "space_group": "P6_3/mmc", "property": "orbital make-up of the electronic states", "method": {"name": "r²SCAN, with Löwdin's projections of the states", "program": "our DFT code", "known_error": "In our tests on 61 crystals, our DFT code and VASP agreed within 0.05 eV on a centre and 1 point on a share nine times in ten, but another choice of orbitals often changes a share by 10 to 60% of itself, and typically moves a centre by 0.1 eV, or by 0.3 for an early metal's d and 0.7 for a metal's p."}, "notes": ["Our DFT code projects the states on free atoms' orbitals, made orthogonal by Löwdin's method, and our own script averages over energy, so counts and shares are approximate.", "A shell's centre is the mean energy of the middle 80% of its filled states, over all its element's atoms, and its marks are the means around their 10% and 90% points. Its count includes its share of the bonds, so a formally empty shell has one too.", "Energies are from the Fermi level, and states are counted down to −12 eV, or −17 for As 4s and As 4p. A shell may have gaps between its marks, so its centre is a mean and needn't be a level. Weight in a distant band can pull a mark far out, and the centre too.", "Densities of states are of both spins, and are converged to about 5%, except beside narrow peaks and in dips. Those at the Fermi level are averaged over about 0.1 eV, so beside a steep edge they take in its tail.", "The rest of the states lies in shells that aren't named, such as most elements' outer s, or in no orbital, as between the atoms. Most metals' empty p shells aren't projected on, so their neighbours' counts and shares take in part of that weight."], "values": {"filled_shells": {"Ni 3d": {"electrons_per_atom": 8.8, "centre_eV": -2.51, "lower_mark_eV": -4.4, "upper_mark_eV": -1.1}, "As 4s": {"electrons_per_atom": 1.7, "centre_eV": -11.77, "lower_mark_eV": -13.5, "upper_mark_eV": -6.5}, "As 4p": {"electrons_per_atom": 3.6, "centre_eV": -4.4, "lower_mark_eV": -7.1, "upper_mark_eV": -1.2}}, "states_at_the_fermi_level_per_eV_per_atom": 0.46, "mean_states_per_eV_per_atom_in_ranges_from_the_fermi_level": {"−1.5 to 0 eV": 0.65, "−0.3 to 0 eV": 0.48, "0 to 0.3 eV": 0.52, "0 to 1.5 eV": 0.46}, "shares_at_the_fermi_level_percent": {"Ni 3d": 51, "As 4p": 36, "As 4s": 8, "the rest": 4}, "states_at_the_fermi_level_per_eV_per_atom_of_its_element": {"Ni 3d": 0.47, "As 4s": 0.078, "As 4p": 0.34}}, "structure": {"cell": {"a": 3.603, "c": 5.014}, "sites": [["Ni", "2a", 0, 0, 0], ["As", "2c", "1/3", "2/3", 0.25]], "relaxed_in": "r²SCAN", "starting_structure": "a measured one from the Crystallography Open Database"}, "ground_state": {"method": "r²SCAN", "program": "our DFT code", "energy_above_hull_meV_per_atom": 8, "magnetic_order": "none"}, "notes_on_the_results": {"notes": ["Within 1.5 eV of the Fermi level the density of states, per eV and atom and averaged over about 0.1 eV, is highest (1.06) at the lower end of that range. Within 1.5 eV of the Fermi level it is lowest (0.31) at +0.90 eV."]}, "run_times": {"this_property": ["Our DFT code, r²SCAN single point with density of states (4 atoms, 847 k-points, 5,733-point k-mesh for the density of states): 13 s on 4 vCPUs (AMD EPYC)."]}}